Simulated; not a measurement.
{"formula": "Ba3SrSi2O8", "space_group": "P-3m1", "property": "elastic stiffness", "method": {"name": "r²SCAN, from the stresses under strains of about 1% with the atoms relaxed, at 0 K", "program": "dft", "known_error": "In our tests of r²SCAN on semiconductors and insulators without moments, the bulk modulus was typically 6% from the measured one (167 crystals), and the shear modulus 4%, mostly too high (57)."}, "notes": ["The constants are the independent ones, in Voigt's notation, with x along a and y in the plane of a and b.", "The first three moduli are a polycrystal's, as Hill's means of Reuss's and Voigt's bounds, and they give the sound speeds and the Debye temperature. The hydrostatic bulk modulus is a single crystal's, in the limit of zero pressure. The minimum conductivity is Cahill's estimate of what vibrations alone would carry in the same solid fully disordered, at high temperature, and isn't the crystal's.", "An elastically stable crystal can still have unstable vibrations.", "The remaining notes are on the crystal's structure and ground state.", "The gap in r²SCAN is typically 20 to 30% too narrow, by our tests."], "values": {"bulk_modulus_GPa": 81.7, "shear_modulus_GPa": 41.7, "young_modulus_GPa": 107, "poisson_ratio": 0.28, "elastically_stable": true, "elastic_constants_GPa": {"C11": 138, "C12": 51.8, "C13": 52.1, "C33": 147, "C44": 45.7, "C14": -18.1}, "density_g_per_cm3": 5.06, "hydrostatic_bulk_modulus_GPa": 81.6, "bulk_modulus_bounds_GPa": [81.6, 81.7], "shear_modulus_bounds_GPa": [38.5, 44.8], "universal_anisotropy_index": 0.81, "bulk_over_shear_modulus": 1.96, "young_moduli_along_x_y_z_GPa": [98.1, 98.1, 118], "linear_compressibilities_along_x_y_z_per_TPa": [4.21, 4.21, 3.82], "longitudinal_sound_speed_km_per_s": 5.21, "transverse_sound_speed_km_per_s": 2.87, "mean_sound_speed_km_per_s": 3.2, "debye_temperature_K": 378, "minimum_lattice_thermal_conductivity_W_per_m_K": 0.96}, "structure": {"cell": {"a": 5.871, "c": 7.515}, "sites": [["Ba", "1a", 0, 0, 0], ["Ba", "2d", "1/3", "2/3", 0.3234], ["Sr", "1b", 0, 0, 0.5], ["Si", "2d", "1/3", "2/3", 0.7869], ["O", "2d", "1/3", "2/3", 1.0009], ["O", "6i", 0.1833, 0.8167, 0.7046]], "relaxed_in": "r²SCAN", "starting_structure": "a calculated one, made by putting other elements into a structure from the Materials Project or the Crystallography Open Database and relaxing it with the learned potential PET-OMat"}, "ground_state": {"method": "r²SCAN", "program": "dft", "energy_above_hull_meV_per_atom": 43, "magnetic_order": "none"}, "run_times": {"this_property": ["r²SCAN relaxation in a fixed cell for the elastic constants, 5 runs (14 atoms, 100 k-points): from 5 s (1 step) to 15 s (6 steps) on 16 vCPUs (AMD EPYC), summing to 61 s."]}}